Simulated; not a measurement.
{"formula": "Cu2CoBr6", "space_group": "Ibam", "property": "Bader charges", "method": {"name": "r²SCAN+U+rVV10 (U = 3 eV on Cu and 2.3 eV on Co), with Bader's analysis of the density", "program": "our DFT code", "known_error": "In our tests on over 100 crystals, our DFT code's and VASP's mean charges of an element differed by 0.01 e in the median, and by about 0.3 e at most, in perchlorates, where our DFT code's match a calculation with all the electrons."}, "notes": ["A Bader charge is not an oxidation state: in a salt it's usually smaller, and in an alloy it also counts how the atoms share the space.", "Our own script averages the atoms' charges, and gives any maximum of the density on a bond between two like atoms of a non-metal or metalloid to those atoms.", "The remaining notes are on the crystal's structure and ground state.", "In our tests on five chlorides and bromides, the gap in r²SCAN with a U was up to 1.5 eV too narrow.", "r²SCAN+U+rVV10 can choose the wrong magnetic order, or give one to a crystal that really has none.", "Where Cu is beyond divalent, the gap and the moments can be false: r²SCAN with a U gave both to LaCuO₃, whose films are paramagnetic metals (Wang et al., arXiv:2504.07369, 2025)."], "caution": "The crystal's structure or ground state is in some doubt; see the notes after the results.", "structure": {"cell": {"a": 6.237, "b": 11.953, "c": 13.101}, "sites": [["Cu", "8j", 0.1478, 0.1774, 0], ["Co", "4a", 0, 0, 0.25], ["Br", "8j", 0.2244, 0.8678, 0], ["Br", "16k", 0.2446, 0.3766, 0.3337]], "relaxed_in": "r²SCAN+U+rVV10 (U = 3 eV on Cu and 2.3 eV on Co)", "starting_structure": "a calculated one from the Alexandria database"}, "values": {"mean_charges_e": {"Cu": 0.77, "Co": 1.11, "Br": -0.44}, "mean_basin_volumes_Å3": {"Cu": 13.5, "Co": 13.6, "Br": 33.9}}, "ground_state": {"method": "r²SCAN+U+rVV10", "program": "our DFT code", "energy_above_hull_meV_per_atom": 103, "magnetic_order": "antiferromagnetic"}, "notes_on_the_results": {"notes": ["The remaining notes are on the crystal's structure and ground state.", "The crystal's relaxation began in space group C2/c with 18 atoms in the primitive cell, and ended within 0.03 Å of the higher symmetry of space group Ibam.", "Started from a learned potential's guess instead, DFT relaxes the crystal into another form, with space group C2/c and 26.90 Å³ per atom, which is 15 meV per atom lower, and which the energy above the hull doesn't count.", "In its magnetic order, a distortion shifts atoms by up to 0.01 Å, which is averaged out in the structure that is given."]}, "run_times": {"this_property": ["Our DFT code, r²SCAN+U+rVV10 single point with Bader charges (36 atoms, 48 k-points, spin-polarised): 6.6 min on 16 vCPUs (Intel Xeon)."]}}